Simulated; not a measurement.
{"formula": "LiTa3O8", "space_group": "Pmma", "property": "refractive index and optical absorption", "method": {"name": "r²SCAN by independent particles, moved to HSE06's gap, without excitons, local fields, phonons or spin–orbit coupling", "program": "dft", "known_error": "In our tests on 54 crystals with direct gaps over 1.2 eV, it missed the refractive index measured below the gap by 3% on average, while Abbe numbers were about a quarter too high, and absorption near the edge was often only half the measured."}, "notes": ["The onsets share the error of HSE06's gap. In our tests on 25 oxides of early transition metals to which it gave 2 to 4 eV, HSE06 missed the measured gap, mostly an edge of absorption, by 0.4 eV on average, and was usually too wide.", "The remaining notes are on the crystal's structure and ground state.", "The gap in r²SCAN is typically 20 to 30% too narrow, by our tests."], "values": {"refractive_index_at_long_wavelengths": 2.11, "electronic_permittivity": 4.46, "refractive_index_at_589_nm": 2.17, "refractive_index_at_589_nm_by_polarisation": {"along a": 2.1, "along b": 2.3, "along c": 2.12}, "birefringence_at_long_wavelengths": 0.164, "birefringence_at_589_nm": 0.194, "abbe_number": 25, "onset_of_direct_absorption_at_1_per_μm_eV": 4.57, "onset_above_band_gap_eV": 0.67, "onset_of_direct_absorption_at_10_per_μm_eV": 4.82, "direct_absorption_at_589_nm_per_μm": 0, "efficiency_of_an_ideal_solar_cell_0.5_μm_thick_by_direct_absorption_percent": 0.0}, "structure": {"cell": {"a": 16.938, "b": 3.885, "c": 8.964}, "sites": [["Li", "4i", 0.1359, 0, 0.1539], ["Ta", "2f", 0.25, 0.5, 0.0427], ["Ta", "2f", 0.25, 0.5, 0.6792], ["Ta", "4j", 0.0588, 0.5, 0.813], ["Ta", "4j", 0.1308, 0.5, 0.3971], ["O", "2b", 0, 0.5, 0], ["O", "2e", 0.25, 0, 0.0612], ["O", "2e", 0.25, 0, 0.6817], ["O", "2f", 0.25, 0.5, 0.4486], ["O", "4i", 0.0649, 0, 0.8271], ["O", "4i", 0.1343, 0, 0.373], ["O", "4j", 0.0227, 0.5, 0.3328], ["O", "4j", 0.1304, 0.5, 0.6128], ["O", "4j", 0.1605, 0.5, 0.1758], ["O", "4j", 0.1768, 0.5, 0.8676]], "relaxed_in": "r²SCAN", "starting_structure": "a calculated one from the Alexandria database"}, "ground_state": {"method": "r²SCAN", "program": "dft", "energy_above_hull_meV_per_atom": 33, "magnetic_order": "none"}, "notes_on_the_results": {"notes": ["Every transition is moved up by 0.95 eV, which makes the least direct gap 4.46 eV, as in HSE06. The band gap in HSE06 is 3.90 eV, and without phonons nothing is absorbed between the two.", "The transition across r²SCAN's least direct gap, at Γ, is weak: its Kane energy 2|p|²/m is 0.42 eV, as a mean over polarisations (0.00 along a, 1.3 along b and 0.00 along c). The first transition at that point whose mean Kane energy is 1 eV or more lies 0.34 eV higher.", "Some polarisation reaches 1 per μm at 4.50 eV, and at 4.75 eV all of them do, a spread of 0.25 eV. By axis, it is first reached at 4.73 eV along a, 4.50 eV along b and 4.75 eV along c.", "Up to 11 eV, the mean ε₂, smoothed by 0.1 eV, has a peak of 7.1 at 6.5 eV.", "The remaining notes are on the crystal's structure and ground state.", "The crystal lies 33 meV per atom above another structure of this formula, one from the Materials Project in space group C2/c."]}, "run_times": {"this_property": ["HSE06 single point with band energies (48 atoms, 24 k-points, bands at 4 k-points): 62 s on 32 vCPUs (AMD EPYC).", "r²SCAN single point with independent-particle optics (48 atoms, 36 k-points, 18-point k-mesh for the optics, 372 bands, k·p interpolation between the k-points): 78 s on 16 vCPUs (AMD EPYC).", "r²SCAN single point with independent-particle optics (48 atoms, 36 k-points, 1 k-point for the optics, 138 empty bands): 28 s on 16 vCPUs (AMD EPYC).", "Together these used 61 vCPU-minutes."]}}